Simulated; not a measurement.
{"formula": "Pb2InNpO8", "space_group": "Cmmm", "property": "magnetic ground state among collinear orders", "method": {"name": "r²SCAN", "program": "dft", "known_error": "On compounds of Ce, Yb and the actinides in our tests, it told rightly whether a magnet has a net moment or is an antiferromagnet in 29 of 41, and gave moments to 30 of 43 that have no magnetic order."}, "notes": ["The moments are spins alone, and a site's is that within a sphere whose radius is about 0.4 of its atom's shortest bond.", "A label such as O3 counts that element's sites, in the structure's order.", "The values with spin–orbit coupling rest on a further run, with no atom moved and the spins started along c. All the others leave it out. A small change in an actinide's spin doesn't show that the coupling matters little.", "A partly filled 5f shell has several states in r²SCAN, and a calculation can end in one that is up to 0.1 eV per atom above the lowest, with another gap and another ranking of the magnetic orders.", "The moments on neptunium are the spins alone, without the orbital moment, which opposes the spin and is usually as large or larger. The real moments on neptunium, and their order, may be quite different, or they may vanish.", "r²SCAN can give a metal moments that are too large, or that the real one lacks, and can choose the wrong order."], "caution": "Some of these results are doubtful; see the notes after them.", "structure": {"cell": {"a": 7.063, "b": 7.194, "c": 6.774}, "sites": [["Pb", "4k", 0, 0, 0.2451], ["In", "2b", 0.5, 0, 0], ["Np", "2c", 0.5, 0, 0.5], ["O", "4g", 0.2008, 0, 0], ["O", "4h", 0.201, 0, 0.5], ["O", "8n", 0, 0.3133, 0.2666]], "relaxed_in": "r²SCAN", "starting_structure": "a calculated one from the Alexandria database"}, "values": {"magnetic_order": "antiferromagnetic", "kind_of_order_is_decided_in_this_method": true, "net_moment_μB_per_formula_unit": 0.0, "site_moments_μB": {"Np": [1.2, -1.2], "O3": [0.05, -0.05]}, "with_spin_orbit": {"sizes_of_spin_moments_μB": {"Np": 1.09}}, "without_it_on_the_same_k_points": {"sizes_of_spin_moments_μB": {"Np": 1.2}}, "list_of_orders": [{"order": "the ground state's order (spins opposed in none of the Np–Np pairs at 5.04 Å and all at 6.78 Å)", "energy_meV_per_magnetic_atom": -8.6}, {"order": "spins opposed in half of the Np–Np pairs at 5.04 Å and none at 6.78 Å", "energy_meV_per_magnetic_atom": -0.7}, {"order": "parallel spins", "energy_meV_per_magnetic_atom": 0}, {"order": "spins opposed in half of the Np–Np pairs at 5.04 Å and all at 6.78 Å", "energy_meV_per_magnetic_atom": 1.8}, {"order": "spins opposed in all of the Np–Np pairs at 5.04 Å and none at 6.78 Å", "energy_meV_per_magnetic_atom": 2.9}]}, "ground_state": {"method": "r²SCAN", "program": "dft", "energy_above_hull_meV_per_atom": 83}, "notes_on_the_results": {"notes": ["By their coarse meshes of k-points, the list's energies can be several meV off.", "Spins are parallel out to 5.04 Å, and opposed in all of the Np–Np pairs at 6.77 Å and in none at 7.06 Å. The spins form alternating (001) layers, 6.8 Å apart.", "This is the lowest state found from seven collinear starts. The list's distances and energies, per Np, are from rougher runs with fewer k-points, on the structure relaxed from parallel spins. With the two compared states relaxed and with the full k-points, this state lies 13.4 meV per Np below parallel spins. The list leaves out further states, from +6.8 up.", "The ground state's Fermi level lies about 0.5 eV above a gap of about 0.7 eV, with 2 electrons between them for every 24 atoms. r²SCAN puts the filled 5f levels of neptunium too high and the empty ones too low, which can close a gap. Such salts are usually insulators, so the real crystal may well have a gap."]}}